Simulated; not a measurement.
{"formula": "Hg2As3Br", "space_group": "C2/c", "property": "point defect", "of": {"defect": "Se on Br's site"}, "method": {"name": "r²SCAN+rVV10 supercell at one k-point, searched from several starting structures in PBEsol, corrected for its size, and set against HSE06's band edges", "program": "VASP 6.6.1, with our DFT code for the band edges and the permittivity, and pydefect 0.10.1 for the correction", "known_error": "Twenty-four acceptors' levels were 0.26 eV from measured ones on average, and mostly too deep; formation energies were 0.5 eV off for Schottky and Frenkel pairs, nearly all in halides, and a like calculation of neutral oxygen vacancies was 0.8 eV off."}, "notes": ["Charges from +1 to −1 were calculated, in a supercell of 48 atoms whose images lie 10.6 Å apart. There, at one mean-value k-point, away from Γ, VASP relaxed eleven defect structures with PBEsol, and then, with r²SCAN+rVV10, the best at each charge that the defect held. A relaxation stops, often at its first step in the second functional, once it is predicted to gain under 4 meV more in the first or 8 meV in the second, and that gain is counted. One that runs out of steps may have up to 50 meV left. The size correction (after Kumagai and Oba) uses a static permittivity of 18 to 21 by axis.", "The remaining notes are on the crystal's structure and ground state.", "Without spin–orbit coupling, a narrow gap in r²SCAN+rVV10 of a compound of Sb, Te, Hg or Tl can be too wide as well as too narrow."], "caution": "Some of these results are doubtful; see the notes after them.", "structure": {"cell": {"a": 8.121, "b": 9.32, "c": 8.171, "beta": 99.25}, "sites": [["Hg", "8f", 0.2213, 0.1321, 0.1538], ["As", "4e", 0, 0.295, 0.25], ["As", "8f", 0.1292, 0.4387, 0.4855], ["Br", "4e", 0, 0.8653, 0.25]], "relaxed_in": "r²SCAN+rVV10", "starting_structure": "a calculated one from the Materials Project"}, "values": {"host_band_gap_eV": 1.46, "stable_charges": [1, -1], "transition_levels": [{"charges": "+1/-1", "above_valence_band_eV": 0.47, "below_conduction_band_eV": 0.99}], "formation_energy_with_fermi_level_at_valence_band_top_eV": {"+1": 0.5, "0": 1.17, "-1": 1.45}, "formation_energy_with_fermi_level_in_mid_gap_eV": 0.72, "growth_for_these_energies": {"favours_the_defect": "most", "chemical_potentials_from_elements_at_0_K_eV": {"Se": -0.51, "Br": -1.25}, "in_equilibrium_with": ["elemental As", "elemental Hg", "solid HgSe from the Materials Project"]}, "capture_of_a_carrier": {"charge_before": 0, "captures": "electron", "zero_phonon_line_eV": 1.19, "relaxation_energy_eV": 0.15, "mean_phonon_energy_meV": 12, "huang_rhys_factor": 13.0, "classical_barrier_to_nonradiative_capture_eV": 1.74, "emission_peak_if_radiative_eV": 1.03, "emission_width_at_300_K_eV": 0.21}}, "ground_state": {"method": "r²SCAN+rVV10", "program": "our DFT code", "energy_above_hull_meV_per_atom": 0, "magnetic_order": "none"}, "notes_on_the_results": {"notes": ["Aligned by the mean electrostatic potential, HSE06's valence-band top lies 0.14 eV below r²SCAN+rVV10's, and its conduction-band bottom 0.16 eV above r²SCAN+rVV10's, whose gap is 1.16 eV with the supercell's settings. These values leave out spin–orbit coupling, which hardly changes the ground state's gap. Unless it is said below, a deep level stays put while those edges move, so its depth changes by that edge's shift.", "The level (+1/−1) takes more than one electron at once (negative U), and there the charge 0 lies 0.20 eV higher.", "At a charge of −1, it has 5 Hg at 2.73 to 3.19 Å and 1 As at 3.80 Å, where Br had 6 Hg at 3.15 to 3.49 Å and 2 As at 3.81 Å (of which 1 Hg is now 3.74 Å away and 1 As is now 4.08 Å away). At a charge of +1, it has 1 As at 2.39 Å and 3 Hg at 2.61 to 3.30 Å, where Br had 6 Hg at 3.15 to 3.49 Å and 2 As at 3.81 Å (of which 3 Hg are now 3.48 to 5.36 Å away and 2 As are now 4.17 to 5.10 Å away), and lies 2.1 Å off the site, and one Hg atom has moved 0.9 Å away from the defect's site.", "At a charge of 0 the defect can capture an electron from the conduction-band bottom, which frees 1.19 eV. The atoms then move, by 5.4 amu^½ Å in mass-weighted distance, and give 0.15 eV to phonons, so the emission peaks at 1.03 eV. Of that relaxation, 0.06 eV is the correction for the cell's size, mostly for the ions' polarisation beyond it. The motion and its forces are only those within the cell. By the forces that set off that motion, the phonons' mean energy is 12 meV, and so the Huang–Rhys factor is 13. That makes the band 0.10 eV wide at half its height in the cold, and 0.21 eV at 300 K. The two states' parabolas cross 1.7 eV up, which is the classical barrier to capture without light. Any error in HSE06's gap passes into these energies. This capture is at the level (0/−1), 0.28 eV above the valence-band top and 1.19 eV below the conduction-band bottom. That isn't among the levels above, since the state at a charge of 0 misses being stable by 0.20 eV where it comes nearest. In that state, with one unpaired electron and 35% of the atoms' spin on one Se, it has 5 Hg at 2.87 to 3.16 Å and 1 As at 3.69 Å, where Br had 6 Hg at 3.15 to 3.49 Å and 2 As at 3.81 Å (of which 1 Hg is now 3.93 Å away and 1 As is now 4.09 Å away), and lies 0.3 Å off the site. Stiff modes rule the phonons' mean energy, so the Huang–Rhys factor is a lower bound. In our tests in GaN, this method's emission peaks were 0.15 to 0.9 eV too low.", "Br₂ is taken as no richer than at 1000 K and 1 bar, and all else is at 0 K. With the Fermi level less than 0.01 eV below the conduction-band bottom its energy is below zero, so it would form until it had pushed the Fermi level back.", "At a charge of +1 it has moved so far that it is really an interstitial beside a vacancy. Only the nearest neighbours are listed, so longer bonds may be left out.", "The remaining notes are on the crystal's structure and ground state.", "Learned potentials relaxed some other structures of this formula and put them higher, and DFT didn't calculate them, so one may still be lower."]}, "run_times": {"this_property": ["Our DFT code, r²SCAN single point, 2 runs (12 atoms): 11 s (32 k-points) and 27 s (147 k-points) on 4 vCPUs (AMD EPYC).", "Our DFT code, r²SCAN single point with band energies, 3 runs (12 atoms, 32 k-points): from 8 s (bands at 55 k-points) to 11 s (bands at 72 k-points) on 16 vCPUs (AMD EPYC), summing to 28 s.", "Our DFT code, HSE06 single point with band energies (12 atoms, 63 k-points, bands at 8 k-points): 3.6 min on 16 vCPUs (AMD EPYC).", "Our DFT code, r²SCAN single point with band energies (12 atoms, 75 k-points, bands at 4 k-points): 18 s on 4 vCPUs (Intel Xeon).", "Our DFT code, r²SCAN DFPT Γ-point phonons, permittivity and Born charges with their ground state (12 atoms, 75 k-points, further k-points of its own for the field's response): 3.1 min on 16 vCPUs (Intel Xeon).", "pydefect, finite-size charge corrections, 15 runs: 2 to 3 s each on 4 vCPUs, summing to 33 s.", "Its runs, timed or not, include those on the perfect crystal, and any on an element, but not those behind its hull of competing phases."]}}